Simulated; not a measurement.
{"formula": "HfPdAg", "space_group": "I4mm", "property": "electric field gradients and quadrupole couplings", "method": {"name": "r²SCAN", "program": "our DFT code", "known_error": "In our tests on 74 crystals, 83 quadrupole couplings of various elements lay typically 10% from the measured ones, and within 25% four times in five, though small ones can be far off."}, "notes": ["The gradients are for atoms at rest. Vzz is the tensor's principal value of largest size. A coupling is the size of eQVzz/h, for the isotope's tabulated quadrupole moment Q (Stone, IAEA, INDC(NDS)-0833, 2021).", "Spin–orbit coupling is left out, which can move the gradients at and beside Hf. In our tests it moved some heavy elements' by next to nothing, and Bi's in Bi₂Se₃ by over half.", "The gradient at Pd is what is left of large parts that cancel. In our repeats of gradients over 0.3 × 10²¹ V/m² that passed our other checks, our DFT code's and VASP's sizes differed by over a quarter at 3 of 36 sites of Pd and 12 of 55 of Pt."], "caution": "Some of these results are doubtful; see the notes after them.", "values": {"sites": {"Hf": {"Vzz_1e21_V_per_m2": 4.75, "asymmetry": 0.0, "Vzz_axis": "along c (along its bonds to Ag and Pd)", "isotope": "177Hf", "quadrupole_coupling_size_MHz": 387, "highest_NQR_line_MHz": 82.9}, "Pd": {"Vzz_1e21_V_per_m2": -6.38, "asymmetry": 0.0, "isotope": "105Pd", "quadrupole_coupling_size_MHz": 102, "highest_NQR_line_MHz": 30.6}, "Ag": {"Vzz_1e21_V_per_m2": -4.69, "asymmetry": 0.0}}}, "structure": {"cell": {"a": 3.47, "c": 8.749}, "sites": [["Hf", "2a", 0, 0, 0], ["Pd", "2a", 0, 0, 0.3471], ["Ag", "2a", 0, 0, 0.6752]], "relaxed_in": "r²SCAN", "starting_structure": "a calculated one, made by putting other elements into a structure from the Materials Project or the Crystallography Open Database and relaxing it with the learned potential PET-OMat"}, "ground_state": {"method": "r²SCAN", "program": "our DFT code", "energy_above_hull_meV_per_atom": 15, "magnetic_order": "none"}, "notes_on_the_results": {"notes": ["At Pd and Ag, a coarser mesh of k-points may change the gradient by up to a quarter, or by 0.04 × 10²¹ V/m² where it is small.", "The remaining notes are on the crystal's structure and ground state.", "The crystal lies 15 meV per atom above another structure of this formula, one from OQMD in space group Cmcm."]}, "run_times": {"this_property": ["Our DFT code, r²SCAN single point with electric field gradients (3 atoms, 19,773 k-points): 22 s on 16 vCPUs (AMD EPYC).", "Our DFT code, r²SCAN single point with electric field gradients (3 atoms, 7,776 k-points): 47 s on 4 vCPUs (AMD EPYC).", "Together these used 9.0 vCPU-minutes."]}}